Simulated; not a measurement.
{"material": "amorphous Al₄₁Si₃₅Ba₂₄ oxide", "nominal_atomic_percent": {"Al": 16.05, "Ba": 9.39, "O": 60.86, "Si": 13.7}, "how_its_cells_were_made": "The learned potential PET-MAD-S 1.6 cooled 6 melts of about 100 atoms (starting temperature 4000 to 4500 K) at 87 to 99 K/ps, with its pressure corrected to DFT's, to 45% of their starting temperature, and then to 300 K in a few ps. VASP, in r²SCAN+rVV10 without spin, then relaxed each glass's atoms and volume at 0 K. Springs kept the hot anions from pairing. So fast a quench leaves more disorder than a real glass has, and the composition may really crystallise or unmix.", "cell": "Number 3 of 6. One cell's values scatter about the glass's.", "atoms_in_the_cell": {"Al": 16, "Ba": 9, "O": 59, "Si": 13}, "structure": {"method": "A learned potential's quench, last relaxed in r²SCAN+rVV10 by our DFT code.", "cubic_cell_side_angstrom": 11.207, "positions_angstrom": {"Al": [[9.63, 1.82, 2.67], [6.74, 2.89, 2.69], [10.01, 4.93, 1.6], [0.73, 11.07, 2.08], [1.46, 4.22, 0.94], [3.82, 3.7, 3.02], [5.67, 10.16, 5.58], [5.94, 10.62, 0.06], [4.03, 10.09, 8.33], [6.1, 2.82, 9.22], [11.1, 9.41, 4.52], [8.0, 1.22, 0.27], [10.04, 6.25, 9.98], [4.97, 1.99, 0.56], [8.43, 10.81, 4.41], [4.42, 5.17, 8.26]], "Ba": [[2.61, 7.47, 10.48], [3.03, 9.03, 3.38], [9.01, 8.69, 1.82], [10.67, 5.04, 4.77], [6.28, 3.36, 5.97], [10.05, 10.26, 9.87], [2.49, 2.04, 8.81], [10.41, 1.83, 6.54], [8.07, 8.02, 6.69]], "O": [[2.17, 3.34, 2.35], [10.41, 0.57, 1.71], [0.44, 5.5, 1.51], [3.98, 7.4, 1.84], [9.91, 7.79, 10.71], [5.52, 5.41, 1.04], [4.8, 5.88, 9.82], [0.7, 6.19, 6.89], [0.56, 7.84, 5.0], [1.06, 8.75, 7.5], [2.96, 4.91, 0.29], [0.42, 9.55, 2.88], [7.32, 10.58, 5.7], [9.6, 4.68, 11.06], [4.77, 3.46, 8.08], [0.47, 5.81, 9.47], [0.61, 10.55, 5.65], [8.01, 2.07, 1.81], [0.46, 0.14, 8.14], [7.17, 4.33, 3.51], [0.99, 3.69, 7.65], [6.47, 1.73, 10.74], [4.83, 3.38, 10.59], [2.73, 5.56, 8.35], [8.26, 6.34, 4.86], [6.44, 6.86, 2.95], [3.39, 2.64, 4.34], [8.77, 4.01, 6.61], [4.96, 10.66, 4.05], [9.89, 3.47, 8.85], [5.08, 6.12, 6.94], [2.91, 7.49, 5.98], [5.59, 0.51, 1.57], [6.71, 1.52, 8.12], [9.42, 1.85, 10.69], [6.34, 1.65, 3.88], [2.84, 10.73, 7.12], [8.89, 6.04, 2.35], [7.72, 10.66, 0.18], [0.7, 2.73, 4.64], [9.06, 5.97, 8.51], [4.32, 5.29, 3.41], [7.28, 4.07, 8.86], [5.34, 10.73, 7.21], [1.81, 0.79, 3.1], [9.39, 9.36, 4.55], [9.28, 1.12, 4.25], [5.33, 8.44, 5.72], [5.1, 3.01, 2.0], [3.53, 1.12, 11.2], [2.85, 10.3, 9.65], [5.56, 10.65, 9.51], [7.39, 10.54, 3.0], [1.76, 10.43, 0.78], [4.17, 8.34, 8.14], [10.1, 3.49, 2.55], [7.95, 10.27, 8.34], [4.38, 9.81, 0.48], [0.57, 3.18, 10.93]], "Si": [[4.54, 4.91, 11.07], [6.04, 0.23, 3.12], [3.13, 10.74, 11.19], [4.39, 7.58, 6.72], [1.26, 10.39, 7.13], [1.91, 2.27, 3.73], [7.67, 5.89, 3.46], [10.22, 3.24, 10.43], [1.18, 5.19, 8.14], [6.6, 11.12, 8.26], [1.33, 7.58, 6.38], [8.7, 4.41, 8.17], [5.01, 6.3, 2.33]]}}, "density": {"method": "The volume that VASP's r²SCAN+rVV10 gave after the learned potential's quench.", "known_error": "It was 4% from the measured density (root mean square) in 45 oxide glasses and dense films.", "g_per_cm3": 3.51}, "thermal_conductivity": {"method": "Calculated by the harmonic theory of Allen and Feldman, in r²SCAN+rVV10 without spin, by our plane-wave PAW DFT code. That relaxed the cell's atoms again at its volume, to 0.003 eV/Å, and found its force constants by perturbation theory, at 500 eV and Γ. They were interpolated to 4×4×4 wavevectors, with the long-ranged forces of the Born charges. A mode's diffusivity sums its couplings to the others by the heat flux, and we gave that sum's delta function a Gaussian's standard deviation of 1.4 meV, which is four spacings of the lower half of the modes. The modes have Bose–Einstein statistics, and the structure is frozen at every temperature. Anharmonicity, the long free paths of sound waves, any electrons' heat and a film's interfaces are left out.", "known_error": "It usually reads low, and it failed its check on films. For about 55 bulk oxide glasses at room temperature, it gave a median 0.8 of the measured value, and 0.65 to 1.1 for eight in ten. About a quarter of those were measured as diffusivities, which we multiplied by our own heat capacities. For 19 oxide and nitride films the median was 0.8 too, but that range was 0.5 to 1.6, and it predicted the changes between one laboratory's films no better than assuming none. In–Zn and In–Ga–Zn oxides read 0.45 to 0.75, and no oxide of Hf or Zr could be checked. Other temperatures are nearly unchecked, and the cold values can be much lower still, as Si₃N₄'s was at 100 K.", "at_300_k_w_per_m_k": 0.651, "along_x_y_and_z_at_300_k_w_per_m_k": [0.785, 0.532, 0.637], "by_temperature_w_per_m_k": {"100 K": 0.339, "150 K": 0.461, "200 K": 0.545, "250 K": 0.606, "300 K": 0.651, "400 K": 0.712, "500 K": 0.749, "600 K": 0.773}}, "dielectric_response": {"method": "Perturbation theory in r²SCAN+rVV10 by our DFT code, on a shifted 2×2×2 mesh, with the ions' part from the harmonic modes at Γ. One soft mode can dominate that part in a cell.", "known_error": "These weren't themselves checked against measurements. In 356 oxide cells both constants were a median 2% above those of a method in VASP, whose static constant erred by about 25% against measured oxides. That one was 1.6 to 1.8 times too high for five of nine films with much La or Zr, and only 0.4 to 0.6 of the four highest measured constants, those of Nb₂O₅, SrTa₂O₆, LaLuO₃ and a bismuth borate.", "electronic_dielectric_constant": 2.65, "static_dielectric_constant": 8.76, "mean_born_charges_e": {"Al": 2.61, "Ba": 2.64, "O": -1.78, "Si": 3.06}}, "run_times": ["r²SCAN+rVV10 relaxation, perturbation theory with a field and Allen–Feldman sums in our DFT code (97 atoms): 427 s on 16 vCPUs (AMD EPYC)."]}